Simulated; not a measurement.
{"defect": "a vacancy of O", "place": "5.8 Å into the amorphous La₂O₃ from interface 2, amorphous La₂O₃ over amorphous SiO₂", "stack": "amorphous La₂O₃ on amorphous SiO₂", "series": ["the O vacancy in a stack of amorphous La₂O₃ on amorphous SiO₂, by its depth at interface 2, amorphous La₂O₃ over amorphous SiO₂"], "model": "The clean cell has 195 atoms and is 11.0 × 11.0 Å in the plane. It repeats 13 Å of amorphous La₂O₃ and 13 Å of amorphous SiO₂, with no vacuum. The periodic stack has 13 Å of amorphous La₂O₃ and 13 Å of amorphous SiO₂, with two abrupt interfaces and no hydrogen. Both glasses were melted and quenched together, with walls to keep their cations from mixing, on the learned potential NEP89, and then annealed on the learned potential PET-MAD, while a restraint kept the layers from polarising along the normal. This one was chosen from 8 that r²SCAN relaxed, by their energies, gaps, built-in fields and odd coordinations. r²SCAN aged it by keeping whichever of 280 local disturbances lowered it, and relaxed its atoms and its period at a fixed area. It is one model of many possible local structures.", "method": "Plane-wave PAW DFT in our DFT code, with waves that fade out about a cutoff of 510 eV and end at 561, the one k-point (¼, ¼, ¼) and 0.01 eV of Gaussian smearing. The meta-GGA r²SCAN and the screened hybrid HSE06 each relaxed all the atoms, at a fixed lattice. The learned potential PET-MAD, which knows no charge, relaxed 40 starts near this site and proposed 10 forms. Rough neutral single points, and then the relaxed states' orbitals, suggested which charges could be stable with the Fermi level between about -0.3 and 5.0 eV on HSE06's scale below. No charge past ±4 was tried, nor past ±2 in a cell that differs from the clean one only by an O atom or an added H. r²SCAN relaxed the likeliest forms, and some that were built by rule, with the charge +2, +1, 0 or −1. In each charge that it held, it also relaxed any new form among the lowest two that another learned potential found from those forms and 32 or more distortions. That search had two rounds, whose starts and forms are counted together, repeats included. The second had more and other distortions, and handed up to twice as many forms to r²SCAN. HSE06 relaxed the lowest of them and further starts, with the charge +2, +1 or 0. Each charge's lowest state was then solved again, in every functional, with a free spin and a search for lower electronic states. A charge counts only if it stays at the defect. Its periodic images are removed by this study's own solution of Komsa and Pasquarello's model, with a Gaussian charge and a fitted dipole between layers of calculated permittivity, lined up at the far atoms. As a check, HSE06 relaxed each state again in a cell of twice the area, without that search. A layer's band edges are calculated apart, in the same functional on a k-mesh, and lined up by the potential at its inner atoms. They are the bulk material's, and lack a thin layer's confinement, though a monolayer's are those of the lone sheet. A crystal's have r²SCAN's shift from spin–orbit coupling, which nothing else has, and a glass's lie in the tails of its bands. No energy has vibrations or temperature.", "known_errors": "Against 10 measured levels of dangling bonds at Si and SiC under SiO₂, HSE06 was 0.58 eV off on average (28% of the gap). That failed our check, as it did no better between like cases than predicting no change. On Si its +1/0 levels were on average 0.31 eV too low (28%), and its 0/−1 levels 0.13 eV too high (12%). On SiC those of a C adatom over a second-layer C, which may not be the measured centre, were 2.01 eV too high (62%). Against 46 measured levels of main-group defects in bulk crystals, placed in the middle of such stacks' channels, HSE06 gave a value for 43, and was 0.13 eV off on average (7% of the gap). That missed our marks, but beat predicting no change between like cases. Against 24 measured levels of transition metals placed likewise, HSE06 was 0.18 eV off on average (13% of the gap). That passed our check. Against 9 measured levels in insulators, which are less surely assigned, HSE06 gave a value for 7, and was 0.54 eV off on average (8% of the insulator's calculated gap), mostly too low. That missed our marks, but beat predicting no change between like cases. Against 36 measured valence offsets at insulators, HSE06 was 0.73 eV off on average (36% of their size), mostly too low. That missed our marks, but beat predicting no change between like cases. HSE06's isotropic hyperfine couplings were a median of 22% from 9 measured ones. That missed our marks, but beat predicting no change between like cases. A 4×4 k-mesh moved r²SCAN's formation energies of seven defects by up to 0.03 eV (about 1%) in a stack on Si that is 12 Å wide, and a Si vacancy's by 0.18 eV (about 5%) in one of 11 Å. The search for forms had one round unless the method says two, and it can miss a lower one, above all in a glass. After one round, a harder search put some charge over 0.1 eV lower in r²SCAN in 18 of 70 random defects, by 0.55 eV on average (19% of those formation energies) and up to 1.3. After two, a third round did so in 8 of 50 others, by 0.47 eV on average (23% of those formation energies) and up to 1.0. A state with fewer than two unpaired electrons had our DFT code's light search for lower electronic states, and its standard one lowered none of 180 such states. In 139 defects, VASP's r²SCAN levels on the same structures differed by 0.02 eV on average (0.8% of the first layer's HSE06 gap).", "notes": ["No vacancy was annealed. An ionic glass can close up around an ionised one, so charge +2 may reach lower forms, which would raise its levels. In two bulk cells of amorphous IGZO, anneals gained 0.5 to 0.9 eV, though much of that may have been the glass's own ageing.", "A level within about 1 eV of an edge of amorphous La₂O₃ may be that of a carrier which the glass traps by itself, beside the defect.", "In the cell of twice the area, the stack rearranged far from the defect in charge +2 and +1, so that gives no check."], "conventions": "Edges, levels and orbitals count from each functional's own valence edge of amorphous La₂O₃, where that layer comes nearest to the defect. A formation energy has the Fermi level there, and exchanges atoms with O₂ molecules. Atoms keep their numbers in the clean stack. The near atoms' places count from the defect's centre, with z across the layers. Each is at its periodic image nearest that, so a bond may cross the cell's edge. An IAO charge is an atom's charge in our DFT code's intrinsic atomic orbitals. A distortion includes any shift of whole layers against each other, which so small a cell can exaggerate.", "the_site_in_the_clean_stack_in_HSE06": {"atoms": [{"atom": "O73", "bonds_angstrom": ["La 2.282", "La 2.308", "La 2.313"], "bond_angles_degrees": [98.8, 110.8, 122.2], "iao_charge": -0.68}], "distances_between_its_neighbours_angstrom": [3.51, 3.78, 4.02, 4.1, 4.24, 4.97]}, "band_edges_eV": {"HSE06": {"amorphous La₂O₃": {"valence": 0.0, "conduction": 4.72}, "amorphous SiO₂": {"valence": -2.06, "conduction": 5.41}}, "HISS": {"amorphous La₂O₃": {"valence": 0.0, "conduction": 5.35}, "amorphous SiO₂": {"valence": -2.36, "conduction": 6.19}}, "TASK": {"amorphous La₂O₃": {"valence": 0.0, "conduction": 4.85}, "amorphous SiO₂": {"valence": -2.13, "conduction": 6.37}}, "r²SCAN": {"amorphous La₂O₃": {"valence": 0.0, "conduction": 3.73}, "amorphous SiO₂": {"valence": -1.95, "conduction": 4.42}}}, "lowest held charges as the Fermi level rises through the gap of amorphous La₂O₃": {"HSE06": ["+2", "+1", "0"], "HISS": ["+2", "+1", "0"], "TASK": ["+2", "+1", "0"], "r²SCAN": ["+2", "+1"]}, "charge_transition_levels": [{"charges": "+2/+1", "eV": {"HSE06": 3.9, "HISS": 4.41, "TASK": 3.54, "r²SCAN": 3.16}, "against amorphous La₂O₃": {"in the gap": ["HSE06", "HISS", "TASK", "r²SCAN"]}, "in_HSE06": {"both_charges_can_be_the_lowest": true, "note": "The two charges differ in their bonds, so the distortion and any relaxation energy include that rebonding, which may have a barrier.", "from the edges of amorphous La₂O₃, eV": {"over_valence": 3.9, "under_conduction": 0.82}, "from the edges of amorphous SiO₂, eV": {"over_valence": 5.96, "under_conduction": 1.51}, "at the fixed atoms of charge +2": {"vertical_level_eV": 4.74, "relaxation_energy_eV": 0.84}, "at the fixed atoms of charge +1": {"vertical_level_eV": 2.87, "relaxation_energy_eV": 1.03}}}, {"charges": "+1/0", "eV": {"HSE06": 4.25, "HISS": 4.81, "TASK": 4.03}, "against amorphous La₂O₃": {"in the gap": ["HSE06", "HISS", "TASK"]}, "in_HSE06": {"both_charges_can_be_the_lowest": true, "from the edges of amorphous La₂O₃, eV": {"over_valence": 4.25, "under_conduction": 0.48}, "from the edges of amorphous SiO₂, eV": {"over_valence": 6.31, "under_conduction": 1.16}, "at the fixed atoms of charge 0": {"vertical_level_eV": 3.5, "relaxation_energy_eV": 0.75}}}], "U = E(q+1) + E(q−1) − 2E(q), in eV, by q": {"+1": {"HSE06": 0.34, "HISS": 0.41, "TASK": 0.49}}, "charge_states": [{"charge": "+2", "formation_energy_eV": {"HSE06": -2.28, "HISS": -3.05}, "in_HSE06": {"net_spin_moment_mu_B": 0, "atoms": [{"atom": "La11", "bonds_angstrom": {"O132": 2.249, "O184": 2.316, "O168": 2.317, "O88": 2.317, "O58": 2.682}, "iao_charge": 1.01, "iao_charge_in_the_clean_stack": 1.02}, {"atom": "La23", "bonds_angstrom": {"O79": 2.217, "O41": 2.356, "O146": 2.439, "O85": 2.445, "O81": 2.553}, "iao_charge": 1.07, "iao_charge_in_the_clean_stack": 1.1}, {"atom": "La33", "bonds_angstrom": {"O128": 2.336, "O75": 2.389, "O193": 2.406, "O81": 2.449, "O41": 2.624, "O58": 2.636}, "iao_charge": 1.11, "iao_charge_in_the_clean_stack": 1.1}, {"atom": "La20", "bonds_angstrom": {"O89": 2.332, "O126": 2.421, "O158": 2.468, "O88": 2.487, "O178": 2.514, "O146": 2.64}, "iao_charge": 1.17, "iao_charge_in_the_clean_stack": 1.21}, {"atom": "La6", "bonds_angstrom": {"O76": 2.315, "O188": 2.408, "O53": 2.417, "O154": 2.439, "O39": 2.478, "O176": 2.984, "O138": 3.121}, "iao_charge": 1.25, "iao_charge_in_the_clean_stack": 1.23}, {"atom": "O137", "bonds_angstrom": {"La29": 2.307, "La16": 2.422, "La22": 2.516}, "bond_angles_degrees": [95.7, 98.1, 149.6], "iao_charge": -0.76, "iao_charge_in_the_clean_stack": -0.79}], "distances_across_the_defect_angstrom": {"La23–La33": 3.75, "La11–La33": 4.0, "La11–La23": 4.24, "La11–La20": 4.4, "La23–La20": 4.53, "La33–La20": 5.35}, "new_bonds_angstrom": {"La6–O176": 2.98}, "broken_bonds_angstrom": {"La6–O137": 3.33}, "largest_move_of_a_host_atom_angstrom": {"within 5 Å": 0.47, "beyond": 0.56}, "localised_orbitals": [{"eV": 4.53, "spin": "both", "filling": 0.0, "share_on_the_near_atoms": 0.6, "largest_shares": {"La33": 0.1, "La11": 0.09, "La23": 0.08, "O58": 0.05}}], "included_correction_for_periodic_images_eV": -0.1, "near_atoms_angstrom": {"La23": [-0.96, 2.23, 0.44], "La11": [2.35, -0.4, 0.78], "La33": [0.17, 0.21, -2.52], "O81": [-1.95, 0.82, -1.45], "O58": [1.46, -1.77, -1.35], "O146": [-1.23, 0.65, 2.27], "O88": [0.91, -1.95, 1.73], "O41": [0.68, 2.45, -1.25], "La20": [-1.55, -1.96, 2.05], "O184": [2.34, 1.68, 1.79], "O178": [-3.3, -1.72, 0.26], "La4": [0.7, 1.55, 3.49], "O75": [-0.91, -1.76, -3.34], "La18": [1.03, -3.74, 0.29], "O128": [2.4, 0.72, -3.0], "O132": [3.86, 0.32, -0.73], "O85": [-0.03, 3.58, 2.25], "La10": [-3.13, -1.84, -2.28], "O79": [-2.67, 3.54, -0.09], "O158": [-1.09, -4.18, 1.08], "O193": [-0.19, 1.87, -4.22], "La22": [3.76, -1.35, -2.47], "O168": [4.17, -1.37, 1.84], "La29": [0.91, -3.34, -3.29], "O126": [-1.15, -3.27, 4.05], "O89": [-3.6, -2.64, 2.94], "O137": [3.15, -3.74, -2.93], "O39": [2.5, 3.65, -3.66], "La16": [4.89, -4.8, -1.62], "O176": [4.84, 1.99, -4.84], "O76": [-5.42, 4.71, -3.23], "O154": [2.97, 3.43, -6.6], "La6": [4.15, 4.88, -5.03], "O188": [-4.79, 4.02, -5.91], "O53": [-5.32, -4.29, -5.42], "O138": [2.76, -5.27, -7.7]}}}, {"charge": "+1", "formation_energy_eV": {"HSE06": 1.62, "HISS": 1.36, "r²SCAN": 2.5}, "in_HSE06": {"net_spin_moment_mu_B": 1, "atoms": [{"atom": "La11", "bonds_angstrom": {"O132": 2.252, "O88": 2.315, "O184": 2.343, "O168": 2.413, "O58": 2.736}, "iao_charge": 0.94, "iao_charge_in_the_clean_stack": 1.02}, {"atom": "La23", "bonds_angstrom": {"O79": 2.268, "O41": 2.354, "O146": 2.494, "O85": 2.498, "O81": 2.597}, "iao_charge": 1.0, "iao_charge_in_the_clean_stack": 1.1}, {"atom": "La33", "bonds_angstrom": {"O128": 2.329, "O75": 2.365, "O81": 2.451, "O193": 2.464, "O41": 2.748, "O58": 2.847}, "iao_charge": 0.97, "iao_charge_in_the_clean_stack": 1.1}, {"atom": "La20", "bonds_angstrom": {"O89": 2.333, "O126": 2.461, "O158": 2.491, "O88": 2.531, "O178": 2.549, "O146": 2.594}, "iao_charge": 1.15, "iao_charge_in_the_clean_stack": 1.21}], "distances_across_the_defect_angstrom": {"La23–La33": 3.63, "La11–La33": 3.9, "La11–La23": 4.14, "La11–La20": 4.29, "La23–La20": 4.41, "La33–La20": 5.23}, "largest_move_of_a_host_atom_angstrom": {"within 5 Å": 0.17, "beyond": 0.13}, "hirshfeld_spins": {"La33": 0.24, "La11": 0.21, "La23": 0.2, "La20": 0.08}, "hyperfine_couplings_MHz": [{"atom": "La11", "isotope": "La-139", "isotropic": 371.8, "principal_values": [340.6, 343.1, 431.8]}, {"atom": "La33", "isotope": "La-139", "isotropic": 334.5, "principal_values": [314.8, 320.6, 368.1]}, {"atom": "La23", "isotope": "La-139", "isotropic": 243.2, "principal_values": [223.0, 223.2, 283.4]}, {"atom": "La20", "isotope": "La-139", "isotropic": 34.5, "principal_values": [27.5, 28.5, 47.4]}], "localised_orbitals": [{"eV": 3.3, "spin": "up", "filling": 1.0, "share_on_the_near_atoms": 0.89, "largest_shares": {"La33": 0.2, "La11": 0.18, "La23": 0.16, "O81": 0.05}}, {"eV": 4.68, "spin": "down", "filling": 0.0, "share_on_the_near_atoms": 0.46, "largest_shares": {"La33": 0.07, "La18": 0.06, "La21": 0.05, "La20": 0.05}}], "included_correction_for_periodic_images_eV": -0.02, "near_atoms_angstrom": {"La23": [-0.96, 2.13, 0.4], "La11": [2.26, -0.44, 0.73], "La33": [0.12, 0.19, -2.47], "O81": [-2.06, 0.84, -1.56], "O146": [-1.3, 0.63, 2.36], "O88": [0.97, -2.02, 1.82], "O58": [1.58, -2.01, -1.4], "O41": [0.68, 2.57, -1.22], "La20": [-1.56, -1.93, 2.02], "O184": [2.37, 1.65, 1.78], "O178": [-3.37, -1.7, 0.24], "O128": [2.35, 0.68, -2.96], "La4": [0.69, 1.52, 3.47], "O75": [-0.89, -1.77, -3.33], "O132": [3.82, 0.25, -0.74], "La18": [1.01, -3.79, 0.31], "O85": [-0.05, 3.53, 2.26], "La10": [-3.1, -1.81, -2.28], "O79": [-2.7, 3.48, -0.12], "O158": [-1.12, -4.21, 1.1], "O193": [-0.2, 1.9, -4.21], "O168": [4.16, -1.38, 1.88], "O89": [-3.6, -2.58, 2.93], "O126": [-1.18, -3.26, 4.05]}}}, {"charge": "0", "formation_energy_eV": {"HSE06": 5.87, "HISS": 6.17}, "in_HSE06": {"net_spin_moment_mu_B": 0, "atoms": [{"atom": "La11", "bonds_angstrom": {"O132": 2.257, "O88": 2.316, "O184": 2.347, "O168": 2.414, "O58": 2.749}, "iao_charge": 0.92, "iao_charge_in_the_clean_stack": 1.02}, {"atom": "La23", "bonds_angstrom": {"O79": 2.276, "O41": 2.361, "O85": 2.482, "O146": 2.502, "O81": 2.595}, "iao_charge": 0.98, "iao_charge_in_the_clean_stack": 1.1}, {"atom": "La33", "bonds_angstrom": {"O128": 2.33, "O75": 2.341, "O81": 2.465, "O193": 2.52, "O41": 2.747, "O58": 2.808}, "iao_charge": 0.94, "iao_charge_in_the_clean_stack": 1.1}, {"atom": "La20", "bonds_angstrom": {"O89": 2.369, "O178": 2.547, "O126": 2.551, "O146": 2.552, "O88": 2.56, "O158": 2.621}, "iao_charge": 1.05, "iao_charge_in_the_clean_stack": 1.21}, {"atom": "La10", "bonds_angstrom": {"O87": 2.292, "O56": 2.364, "O86": 2.407, "O75": 2.45, "O178": 2.576, "O81": 2.85}, "iao_charge": 1.05, "iao_charge_in_the_clean_stack": 1.1}, {"atom": "O195", "bonds_angstrom": {"La16": 2.304, "La22": 2.344, "La3": 2.393}, "bond_angles_degrees": [98.8, 108.6, 152.3], "iao_charge": -0.71, "iao_charge_in_the_clean_stack": -0.72}, {"atom": "La16", "bonds_angstrom": {"O76": 2.283, "O195": 2.304, "O137": 2.453, "O55": 2.462, "O47": 2.478}, "iao_charge": 1.09, "iao_charge_in_the_clean_stack": 1.1}, {"atom": "O87", "bonds_angstrom": {"La35": 2.272, "La10": 2.292, "La32": 2.322}, "bond_angles_degrees": [108.5, 115.0, 129.0], "iao_charge": -0.68, "iao_charge_in_the_clean_stack": -0.69}], "distances_across_the_defect_angstrom": {"La23–La33": 3.6, "La11–La33": 3.84, "La11–La23": 4.15, "La11–La20": 4.28, "La23–La20": 4.37, "La33–La20": 5.16}, "broken_bonds_angstrom": {"La10–O195": 3.59, "La16–O87": 3.31}, "largest_move_of_a_host_atom_angstrom": {"within 5 Å": 0.22, "beyond": 0.29}, "hirshfeld_spins": {"La18": -0.2, "La23": 0.2, "La11": 0.19, "La33": 0.17}, "localised_orbitals": [{"eV": 3.52, "spin": "up", "filling": 1.0, "share_on_the_near_atoms": 0.89, "largest_shares": {"La33": 0.21, "La11": 0.2, "La23": 0.18, "O41": 0.05}}, {"eV": 3.7, "spin": "down", "filling": 1.0, "share_on_the_near_atoms": 0.75, "largest_shares": {"La20": 0.18, "La18": 0.17, "La10": 0.09, "O58": 0.07}}, {"eV": 5.27, "spin": "down", "filling": 0.0, "share_on_the_near_atoms": 0.43, "largest_shares": {"La23": 0.07, "La11": 0.06, "La18": 0.05, "La33": 0.04}}], "included_correction_for_periodic_images_eV": 0.0, "near_atoms_angstrom": {"La23": [-0.98, 2.12, 0.4], "La11": [2.25, -0.48, 0.73], "La33": [0.15, 0.17, -2.42], "O81": [-2.07, 0.84, -1.58], "O146": [-1.35, 0.59, 2.35], "O41": [0.69, 2.58, -1.21], "O88": [0.97, -1.99, 1.93], "O58": [1.63, -2.01, -1.47], "La20": [-1.59, -1.92, 1.96], "O184": [2.36, 1.61, 1.78], "La4": [0.67, 1.46, 3.45], "O128": [2.36, -2.97], "La18": [0.89, -3.75, 0.31], "O178": [-3.49, -1.66, 0.28], "O132": [3.81, 0.23, -0.73], "O75": [-0.84, -1.7, -3.42], "La10": [-2.99, -1.77, -2.24], "O85": [-0.09, 3.45, 2.29], "O79": [-2.74, 3.46, -0.13], "O193": [-0.15, 1.92, -4.21], "O158": [-1.14, -4.4, 1.22], "La22": [3.79, -1.38, -2.49], "O168": [4.13, -1.42, 1.91], "O126": [-1.18, -3.27, 4.09], "O89": [-3.6, -2.73, 2.91], "O195": [4.83, -2.71, -0.87], "O56": [-4.92, -0.48, -2.69], "O55": [3.65, 4.31, -0.11], "O87": [-3.3, -4.03, -2.42], "La35": [-2.32, -5.27, -0.78], "O86": [-3.22, -1.89, -4.64], "La3": [-5.1, -3.03, 1.25], "O137": [3.13, -4.14, -3.27], "O47": [-4.59, -5.1, 0.22], "La16": [4.65, -4.92, -1.5], "La32": [-3.46, -5.34, -4.33], "O76": [-5.39, 4.85, -3.17]}}, "change of HSE06's formation energy in a cell of twice the area, eV": -0.01}], "to_add_to_HSE06's_formation_energies_eV": {"with O from amorphous La₂O₃ that is in equilibrium with the element La": -5.65}, "charges_tried_and_not_held": {"r²SCAN": {"0": "an electron lay in the stack's own empty states, wholly or in part", "−1": "an electron lay in the stack's own empty states, wholly or in part"}}, "agreement_of_the_functionals": {"formation_energies_of_one_sign": "3 of 3"}, "run_times": ["r²SCAN relaxation in our DFT code, 16 runs (194 to 195 atoms): 94 to 2,049 s each on 16 vCPUs (AMD EPYC, Intel Xeon).", "search of the defect's forms with the learned potential PET-MAD, 2 runs (194 atoms): 109 to 120 s each on 16 vCPUs (AMD EPYC, Intel Xeon).", "r²SCAN single point with a search for lower states in our DFT code, 7 runs (194 to 195 atoms): 114 to 2,905 s each on 16 vCPUs (AMD EPYC, AMD EPYC 9755, Intel Xeon).", "r²SCAN rough single points on the proposed forms in our DFT code, 4 runs (194 atoms): 35 to 144 s each on 16 vCPUs (AMD EPYC, Intel Xeon).", "relaxations with a learned potential, and not DFT, 6 runs (194 atoms): 6 to 14 s each on one shared H100.", "r²SCAN single point with a search for lower states in our DFT code (194 atoms): 34 s on one H100.", "HSE06 relaxation in our DFT code, 5 runs (194 to 195 atoms): 438 to 1,660 s each on 16 vCPUs (AMD EPYC, Intel Xeon).", "HSE06 single point with a search for lower states in our DFT code (195 atoms): 28 s on one H200.", "HSE06 single point with a search for lower states in our DFT code, 4 runs (194 atoms): 473 to 907 s each on 32 vCPUs (AMD EPYC, Intel Xeon).", "HISS single point with a search for lower states in our DFT code, 3 runs (194 atoms): 42 to 60 s each on one H100.", "HISS single point with a search for lower states in our DFT code (195 atoms): 43 s on one H200.", "TASK single point with a search for lower states in our DFT code, 3 runs (194 atoms): 12 to 29 s each on one H100.", "TASK single point with a search for lower states in our DFT code (195 atoms): 116 s on 16 vCPUs (AMD EPYC).", "HSE06 single point with a search for lower states in our DFT code, 4 runs (194 atoms): 29 to 49 s each on one H100.", "r²SCAN relaxation in our DFT code (195 atoms): 14 s on one H100.", "HSE06 relaxation in our DFT code, 4 runs (389 to 390 atoms): 36 to 169 s each on one H100."]}